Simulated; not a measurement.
{"formula": "Cs7Co4Se8", "space_group": "C2/c", "property": "band gap and magnetic moments under pressure", "method": {"name": "r²SCAN+rVV10, from cells of slightly less and more volume with the shape and atoms relaxed, at 0 K", "program": "dft", "known_error": "In our tests of r²SCAN on nine mostly stiff crystals without moments, the gap's dE/d ln V was on average 1.0 eV from the measured one and its dE/dP 7 meV per GPa, though a soft crystal's error per GPa can be many times that, and those tests say nothing of a magnet's slopes."}, "notes": ["The remaining notes are on the crystal's structure and ground state.", "r²SCAN's large moments can open a gap in a chalcogenide or pnictide of Fe, Co or Ni that is really a metal, as FeSe is, though a real gap may also be over twice as wide.", "r²SCAN+rVV10 can choose the wrong magnetic order, or give one to a crystal that really has none."], "caution": "Some of these results are doubtful; see the notes after them.", "structure": {"cell": {"a": 19.342, "b": 8.747, "c": 17.042, "beta": 117.47}, "sites": [["Cs", "4e", 0, 0.2315, 0.25], ["Cs", "8f", 0.0023, 0.2507, 0.4852], ["Cs", "8f", 0.237, 0.2363, 0.1111], ["Cs", "8f", 0.2406, 0.2456, 0.3616], ["Co", "8f", 0.0584, 0.1631, 0.7259], ["Co", "8f", 0.0596, 0.3726, 0.8335], ["Se", "8f", 0.0776, 0.4318, 0.7033], ["Se", "8f", 0.0798, 0.1036, 0.8759], ["Se", "8f", 0.1343, 0.0093, 0.6851], ["Se", "8f", 0.1403, 0.4743, 0.4513]], "relaxed_in": "r²SCAN+rVV10", "starting_structure": "a calculated one from the Materials Cloud three-dimensional crystals database, as copied in the data set Massive Atomic Diversity"}, "values": {"gap_slope_with_pressure_meV_per_GPa": -37.1, "gap_slope_with_log_volume_eV": 0.71, "least_direct_gap_slope_with_log_volume_eV": 0.64, "log_moment_slope_with_log_volume": 0.02, "hydrostatic_bulk_modulus_GPa": 19.3}, "ground_state": {"method": "r²SCAN+rVV10", "program": "dft", "energy_above_hull_meV_per_atom": 0, "band_gap_eV": 0.44, "magnetic_order": "antiferromagnetic"}, "notes_on_the_results": {"notes": ["With 2% less and more volume (steps of 0.02 in ln V), and the shape and atoms relaxed, in the same magnetic order, the pressure changes by +0.41 and −0.36 GPa, which is a bulk modulus of 19.3 GPa. Each 1% of volume changes a by 0.38%, b by 0.28% and c by 0.34%, and the angles too.", "The r²SCAN+rVV10 gap changes by −14 meV when squeezed and by +15 meV when stretched, so dE/d ln V is 0.71 eV and dE/dP is −37.1 meV per GPa.", "The least direct gap changes by −12 meV when squeezed and by +13 meV when stretched, so its dE/d ln V is 0.64 eV and its dE/dP is −33.1 meV per GPa.", "The integral of the spin density's size, which is 0.70 μB per atom, changes by −0.05% when squeezed and by +0.05% when stretched, so d ln m/d ln V is 0.02.", "Its elastic constants didn't settle whether the structure is mechanically stable, and these results are for it with its symmetry kept.", "A slope of under 1 eV in the volume is within the method's error, so even its sign is unsure."]}, "run_times": {"this_property": ["r²SCAN+rVV10 relaxation in a fixed cell, 7 runs (38 atoms, 30 k-points, spin-polarised): from 65 s (1 step) to 13 min (5 steps) on 16 vCPUs, summing to 43 min.", "r²SCAN+rVV10 single point with band energies, 3 runs (38 atoms, 30 k-points, bands at 33 k-points, spin-polarised): 4.1 to 5.2 min each on 16 vCPUs (Intel Xeon), summing to 14 min.", "Together these used 15 vCPU-hours."]}}